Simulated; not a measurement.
{"property": "how strain changes a hop's barrier", "host": "orthorhombic Si2N2O", "formula": "Si2N2O", "defect": "an interstitial Zn", "symbol": "Zn_i", "method": "Plane-wave PAW DFT, in a supercell of 160 sites with one k-point away from Γ, Gaussian smearing of 0.01 eV and no symmetry, at 0 K and without vibrations, dispersion or spin–orbit coupling. The starts are the lowest form and the highest saddle of the lowest path for long-range travel that a search with elastic bands had found in r²SCAN, without strain and with an older build. r²SCAN relaxed the atoms to 0.005 eV/Å without strain, and to 0.01 at each strain of the series. The saddle, to twice those forces, came from a minimum-mode search that tested its curvature and order once but not its ends, and was mostly followed by relaxations across that mode and our own Newton steps along it. HSE06 and PBEsol each moved the atoms again, without strain. Each method has its own lattice and elastic constants, and its cutoff's middle is 570 eV in r²SCAN, 510 eV in HSE06 and 510 eV in PBEsol. Each relaxed cell was searched for lower electronic states. A strained one starts from the unstrained structure and magnetic order, so another form may come lower under strain. Dipoles come from the stress less the perfect supercell's, averaged over the defect's own symmetry. Charged formation energies have Kumagai and Oba's correction, with r²SCAN's static permittivity and its slope in the strain. Their dipoles take the band edge's own slope, in place of the program's estimated offset. A barrier is a plain difference of energies.", "known_error": "This kind missed its check against measurements. The main methods missed five measured migration volumes, all small, by 93% of their mean size on average. Only one was in a host with a gap, germanium, where r²SCAN has the right sign but over twice the size. No saddle's anisotropy was checked. A migration volume can depend on the supercell's size, mostly in oxides and Ge. In r²SCAN a larger supercell changed 13 of 77 migration volumes by over 10% and 0.5 Å³, with a median of 19% among those. Ten of them were among the 32 in oxides, and two among the five in Ge.", "definitions": "Strain and stress are positive in tension. The conventional cell's a lies along x and its b in the plane of x and y, and tensors are listed as xx, yy, zz, yz, xz and xy. The elastic dipole is minus the formation energy's slope in the strain, with the atoms' chemical potentials fixed. The relaxation volume is that energy's slope in the pressure, where 1 Å³ is 6.24 meV/GPa. It's the crystal's change of volume at a fixed number of sites. An atom's listed neighbours are only its nearest, and may leave out bonds that are over about a tenth longer. A charged defect's values depend on where its electrons go, and have the Fermi level tied to the valence band's top unless they name the conduction band. Where a strain splits either edge, dipoles and slopes take its mean. The barrier is the saddle's energy over the lowest form's, which needn't lie beside it, and leaves out the defect's formation. The migration dipole is the saddle's less the mean over the lowest form's orientations, and a positive migration volume means that pressure raises the barrier. Under biaxial strain the crystal is a film on the named plane with a free face, and under uniaxial stress a bar along the named direction with free sides, both by linear elasticity.", "notes": ["This charge needn't be the stable one at a given Fermi level.", "Without strain, one such path runs only along one line, or any equivalent one, and the search found none as low that spreads further."], "host_crystal": {"space_group": "Cmc2_1", "a_b_c_Å": {"r²SCAN": [8.885, 5.501, 4.856], "HSE06": [8.887, 5.506, 4.857], "PBEsol": [8.92, 5.517, 4.864]}, "volume_per_atom_Å3": {"r²SCAN": 11.87, "HSE06": 11.88, "PBEsol": 11.97}, "bulk_modulus_GPa": {"r²SCAN": 134, "HSE06": 143, "PBEsol": 123}, "elastic_constants_in_r²SCAN_GPa": {"C11": 322, "C12": 78, "C13": 51, "C22": 245, "C23": 31, "C33": 338, "C44": 144, "C55": 64, "C66": 79}, "band_gap_eV": {"r²SCAN": 5.63, "HSE06": 6.59, "PBEsol": 4.95}, "gap_under_pressure_meV_per_GPa": {"r²SCAN": 66.4, "HSE06": 57.8, "PBEsol": 64.8}}, "lowest_form": {"charge": 2, "net_spin_μB": 0, "structure_in_r²SCAN": {"point_group_within_0.1_Å": "m", "in_words": "One Zn lies between the sites, with 2 O at 2.16 to 2.19 Å and 2 N at 2.17 Å. The host's other largest moves are O by 0.30 Å.", "nearest_atoms_Å": ["Zn 0.00 0.00 0.00", "N -1.77 -1.10 -0.59", "N 1.77 -1.10 -0.59", "O 0.00 2.16 -0.07", "O 0.00 -0.68 2.08"]}, "Bader_charges_and_volumes_in_r²SCAN": "Zn +1.28 e and 10.8 Å³; the perfect host's N -2.41 e and 17.5 Å³; the perfect host's O -1.70 e and 17.9 Å³; the perfect host's Si +3.26 e and 3.0 Å³", "elastic_dipole_eV": {"r²SCAN": [-13.4, -14.3, -11.3, 1.1, 0.0, 0.0], "HSE06": [-12.6, -13.0, -11.1, 1.1, 0.0, 0.0], "PBEsol": [-14.2, -14.6, -11.6, 1.1, 0.0, 0.0]}, "relaxation_volume_Å3": {"r²SCAN": -15.7, "HSE06": -13.7, "PBEsol": -17.6}, "relaxation_volume_with_the_Fermi_level_at_the_conduction_band_Å3": {"r²SCAN": 5.6, "HSE06": 4.8, "PBEsol": 3.2}}, "saddle": {"charge": 2, "net_spin_μB": 0, "structure_in_r²SCAN": {"point_group_within_0.1_Å": "1", "in_words": "One Zn lies between the sites, with 2 O at 1.91 to 1.92 Å.", "nearest_atoms_Å": ["Zn 0.00 0.00 0.00", "O 0.09 1.47 1.22", "O 0.08 -1.60 -1.07"]}, "Bader_charges_and_volumes_in_r²SCAN": "Zn +1.31 e and 12.1 Å³", "elastic_dipole_eV": {"r²SCAN": [-8.9, 1.1, -2.2, 1.5, 0.1, 0.1], "HSE06": [-8.7, 2.1, -1.9, 1.2, 0.1, 0.0], "PBEsol": [-9.2, 0.1, -2.6, 1.3, 0.1, 0.1]}, "relaxation_volume_Å3": {"r²SCAN": -3.1, "HSE06": -2.2, "PBEsol": -4.2}, "relaxation_volume_with_the_Fermi_level_at_the_conduction_band_Å3": {"r²SCAN": 18.2, "HSE06": 16.3, "PBEsol": 16.5}}, "hop": {"largest_moves_between_its_ends": "Zn by (0.0, 1.8, -2.4) Å", "barrier_eV": {"r²SCAN": 0.65, "HSE06": 0.58, "PBEsol": 0.64}, "migration_dipole_eV": {"r²SCAN": [4.4, 15.4, 9.1, 1.5, 0.1, 0.1], "HSE06": [3.9, 15.0, 9.2, 1.2, 0.1, 0.0], "PBEsol": [5.0, 14.7, 8.9, 1.3, 0.1, 0.1]}, "migration_volume_Å3": {"r²SCAN": 12.6, "HSE06": 11.4, "PBEsol": 13.4}, "slopes_of_the_barrier": {"meV_per_%_of_biaxial_strain": {"(0 0 1)": {"r²SCAN": -176, "HSE06": -162, "PBEsol": -174}}, "meV_per_%_of_strain_under_uniaxial_stress": {"[1 0 0]": {"r²SCAN": 14, "HSE06": 24, "PBEsol": 5}}}, "classical_rates_with_an_assumed_prefactor_of_1e13_per_s": {"at_400_°C": {"log10_of_hops_per_s": {"r²SCAN": 8.2, "HSE06": 8.6, "PBEsol": 8.2}, "factor_at_1_GPa_of_pressure": {"r²SCAN": 0.26, "HSE06": 0.29, "PBEsol": 0.24}, "range_of_the_methods_in_decades": 0.5}}}, "agreement_of_the_methods": "Each of the defect's volumes and slopes has 3 methods. Of the 7 that aren't close to zero, they agree on every sign, and their range is a median 22% of the largest size.", "series_in_r²SCAN": {"hydrostatic_pressure": {"volume_change_%": [-1.5, 0.0, 1.5], "pressure_GPa": [1.95, 0.0, -2.08], "lowest_form": {"mean_distance_from_Zn_to_its_2_nearest_O_Å": [2.145, 2.174, 2.207]}, "saddle": {"mean_distance_from_Zn_to_its_2_nearest_O_Å": [1.902, 1.915, 1.931]}, "barrier_eV": [0.806, 0.647, 0.496]}, "biaxial_strain_on_(0 0 1)": {"strain_%": [-2.0, -1.0, 0.0, 1.0, 2.0], "stress_GPa": [-6.44, -3.37, 0.0, 3.68, 7.53], "volume_change_per_unit_strain": 1.76, "lowest_form": {"mean_distance_from_Zn_to_its_2_nearest_O_Å": [2.115, 2.144, 2.174, 2.212, 2.302]}, "saddle": {"mean_distance_from_Zn_to_its_2_nearest_O_Å": [1.886, 1.901, 1.915, 1.93, 1.952]}, "barrier_eV": [1.015, 0.828, 0.647, 0.484, 0.356]}, "uniaxial_stress_along_[1 0 0]": {"strain_%": [-1.0, 0.0, 1.0], "stress_GPa": [-2.91, 0.0, 2.94], "volume_change_per_unit_strain": 0.57, "lowest_form": {"mean_distance_from_Zn_to_its_2_nearest_O_Å": [2.17, 2.174, 2.178]}, "saddle": {"mean_distance_from_Zn_to_its_2_nearest_O_Å": [1.919, 1.915, 1.913]}, "barrier_eV": [0.633, 0.647, 0.66]}}, "run_times": ["r²SCAN relaxation and search for lower states of the perfect supercell, in the DFT code (160 atoms): 101 s on 8 vCPUs (AMD EPYC).", "r²SCAN relaxation and search for lower states, in the DFT code (161 atoms): 133 s on 8 vCPUs (Intel Xeon).", "r²SCAN relaxations and searches for lower states under strain of the perfect supercell, in the DFT code, 3 runs (160 atoms): 156 to 574 s each on 8 vCPUs (AMD EPYC).", "r²SCAN relaxations and searches for lower states under strain, in the DFT code (161 atoms): 891 s on 8 vCPUs (Intel Xeon).", "r²SCAN saddle search and search for lower states, in the DFT code (161 atoms): 526 s on 8 vCPUs (Intel Xeon).", "r²SCAN saddle searches and searches for lower states under strain, in the DFT code (161 atoms): 1,674 s on 8 vCPUs (Intel Xeon).", "HSE06 relaxation and search for lower states of the perfect supercell, in the DFT code (160 atoms): 24 s on one H200.", "HSE06 relaxation and search for lower states, in the DFT code (161 atoms): 34 s on one H100.", "HSE06 saddle search and search for lower states, in the DFT code (161 atoms): 28 s on one H100.", "PBEsol relaxation and search for lower states of the perfect supercell, in the DFT code (160 atoms): 53 s on 8 vCPUs (AMD EPYC).", "PBEsol relaxation and search for lower states, in the DFT code (161 atoms): 79 s on 8 vCPUs (Intel Xeon).", "PBEsol saddle search and search for lower states, in the DFT code (161 atoms): 207 s on 8 vCPUs (Intel Xeon)."]}